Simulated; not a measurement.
{"formula": "In2MoO6", "space_group": "P4_2/mnm", "property": "lattice thermal conductivity", "of": {"temperature_K": 600}, "method": {"name": "the phonons' Boltzmann equation with three-phonon, four-phonon and isotope scattering, and wave-like tunnelling between branches, on forces from r²SCAN", "program": "The DFT code, phono3py 4.13 and FourPhonon 1.3, with our own scripts for the force constants", "known_error": "In our test of r²SCAN near 300 K on 7 crystals with such strongly damped phonons, it was typically a factor of 1.4 from the measured value, and mostly too low."}, "notes": ["The crystal is taken as perfectly ordered, and any mixing of its elements on one kind of site, as in a solid solution, would usually lower the conductivity, and greatly if their masses differ widely.", "The conductivity is a mean over directions, for the perfect lattice as it is at 0 K, whether or not that survives to this temperature.", "The force constants were fitted to the forces in 66 randomly displaced supercells, with Born charges found by perturbation theory with r²SCAN.", "The strongest bonds set the cubic forces' share, which says little of a loosely held atom.", "The carriers' medians are weighted by the heat that each mode carries, and that of the free path needn't be the product of the other two. These medians follow whichever modes still carry the heat, so more scattering can raise them.", "Branches are counted from the lowest at each wavevector.", "The phonons' mesh has 405 wavevectors, and a listed mode's share of the heat is that of all its equivalent wavevectors together. The modes nearest Γ also stand for the longer waves that the mesh misses, so their shares, and those of the lowest frequencies, depend on the mesh.", "Tunnelling between branches is in the conductivity, and is left out of the shares of the heat and of the medians.", "The grains' walls are taken to scatter every phonon. The values by axis within one grain have the bulk crystal's tunnelling.", "Wavevectors q are in the reciprocal axes of the conventional cell.", "The remaining notes are on the crystal's structure and ground state.", "The gap in r²SCAN is typically 20 to 30% too narrow, by our tests."], "caution": "Some of these results are doubtful; see the notes after them.", "structure": {"cell": {"a": 4.815, "c": 9.549}, "sites": [["In", "4e", 0, 0, 0.3354], ["Mo", "2a", 0, 0, 0], ["O", "4f", 0.2827, 0.2827, 0], ["O", "8j", 0.3118, 0.3118, 0.3505]], "relaxed_in": "r²SCAN", "starting_structure": "a calculated one from the Alexandria database"}, "values": {"conductivity_W_per_m_K": 4.0, "conductivity_by_axis_W_per_m_K": {"a": 4.0, "b": 4.0, "c": 3.9}, "isotopically_pure_conductivity_W_per_m_K": 4.0, "conductivity_in_100_nm_grains_W_per_m_K": 3.4, "conductivity_by_axis_within_one_100_nm_grain_W_per_m_K": {"a": 3.5, "b": 3.5, "c": 3.2}, "frequency_below_which_heat_is_carried_in_100_nm_grains_cm-1": {"50%": 97, "90%": 208}, "percent_of_heat_by_the_lowest_three_branches_in_100_nm_grains": 43, "lattice_thermal_diffusivity_mm2_per_s": 1.3, "isochoric_heat_capacity_MJ_per_m3_K": 3.13, "heat_carriers": {"median_free_path_nm": 8.4, "median_speed_km_per_s": 3.2, "median_lifetime_ps": 2.1, "percent_of_heat_capacity_that_carries_half_the_heat": 1.3}, "frequency_below_which_heat_is_carried_cm-1": {"50%": 74, "90%": 195}, "percent_of_heat_by_frequency_cm-1": {"0 to 50": 30, "50 to 100": 31, "100 to 150": 23, "150 to 200": 6, "200 to 250": 4, "250 to 300": 1, "over 300": 4}, "percent_of_heat_by_branch": {"1": 22, "2": 17, "3": 13, "4": 4, "5": 3, "6": 5, "7 to 54": 36}, "modes_that_carry_the_most_heat": [{"branch": 1, "at": "q = (1/9, 0, 0)", "equivalent_wavevectors": 4, "frequency_cm-1": 25, "speed_km_per_s": 3.1, "lifetime_ps": 43, "percent_of_heat": 4.6}, {"branch": 3, "at": "q = (1/9, 0, 0)", "equivalent_wavevectors": 4, "frequency_cm-1": 45, "speed_km_per_s": 5.5, "lifetime_ps": 10, "percent_of_heat": 3.6}, {"branch": 1, "at": "q = (1/9, 0, 1/5)", "equivalent_wavevectors": 8, "frequency_cm-1": 35, "speed_km_per_s": 3.2, "lifetime_ps": 19, "percent_of_heat": 3.5}, {"branch": 3, "at": "q = (0, 0, 1/5)", "equivalent_wavevectors": 2, "frequency_cm-1": 54, "speed_km_per_s": 7.6, "lifetime_ps": 12, "percent_of_heat": 3.5}, {"branch": 2, "at": "q = (1/9, 0, 1/5)", "equivalent_wavevectors": 8, "frequency_cm-1": 44, "speed_km_per_s": 4.2, "lifetime_ps": 9.5, "percent_of_heat": 3.1}, {"branch": 2, "at": "q = (1/9, 0, 0)", "equivalent_wavevectors": 4, "frequency_cm-1": 39, "speed_km_per_s": 4.8, "lifetime_ps": 9.6, "percent_of_heat": 2.5}, {"branch": 2, "at": "q = (1/9, 1/9, 1/5)", "equivalent_wavevectors": 8, "frequency_cm-1": 51, "speed_km_per_s": 3.9, "lifetime_ps": 8.0, "percent_of_heat": 2.0}, {"branch": 1, "at": "q = (0, 0, 1/5)", "equivalent_wavevectors": 2, "frequency_cm-1": 22, "speed_km_per_s": 3.0, "lifetime_ps": 43, "percent_of_heat": 1.9}], "heat_capacity_weighted_anharmonic_linewidth_percent_of_frequency": 7.7, "cubic_forces_at_classical_thermal_displacements_percent_of_harmonic": 22, "four_phonon_percent_of_heat_carrying_phonons_scattering": 14, "tunnelling_percent_of_conductivity": 22}, "ground_state": {"method": "r²SCAN", "program": "dft", "energy_above_hull_meV_per_atom": 79, "magnetic_order": "none"}, "notes_on_the_results": {"notes": ["The conductivity would be 13% higher without four-phonon scattering, and unchanged in the relaxation-time approximation.", "Our own correction for the longest sound waves, which phono3py's mesh samples poorly, gives 10% of the conductivity.", "Tunnelling isn't calculated again for the mean values without four-phonon scattering, with one isotope of each element and in grains, but is held at 0.86 W/(m K).", "By the fitted force constants, the lowest optical mode at Γ is 67 cm⁻¹, moving the atoms mostly perpendicular to c, with 54% of its kinetic energy on In and 40% on Mo; and the lowest mode of the waves that double the cell, at Z, is 47 cm⁻¹, moving the atoms mostly perpendicular to c, with 54% of its kinetic energy on In, 31% on Mo and 15% on O.", "At 600 K its phonons are strongly damped. Heat then also shifts their frequencies, which is left out, and can change the value by a third or more.", "A separate calculation of its harmonic spectrum, by frozen waves, found no imaginary mode at its own wavevectors."]}, "run_times": {"this_property": ["Drawing of randomly displaced supercells: 2 s on 4 vCPUs (AMD EPYC).", "r²SCAN single point, 70 runs: from 9 s (54 atoms, 12 k-points) to 60 s (90 atoms, 3×3×3 k-mesh) on 16 vCPUs, summing to 22 min.", "r²SCAN DFPT permittivity and Born charges with their ground state (18 atoms, 100 k-points, further k-points of its own for the field's response): 36 s on 16 vCPUs (AMD EPYC).", "phono3py and FourPhonon, phonon Boltzmann transport with three-phonon scattering and randomly sampled four-phonon processes, after a fit of force constants to given forces (18 atoms, 405 three-phonon q-points): 2.9 min on 16 vCPUs (Intel Xeon).", "Together these used 6.8 vCPU-hours."]}}